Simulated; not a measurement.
{"material": "amorphous SiO₂/largely crystalline HfO₂ with an oxide layer of 50% Al and 50% Hg", "family": "dipole layers between amorphous silica and largely crystalline hafnia", "design": {"dopant": "Hg", "codopant": "Al", "share": 50}, "added_cations_1e14_per_cm2": {"Al": 3.63, "Hg": 3.63}, "method": "Learned potentials made this structure. NEP89 quenched the two films, and PET-MAD relaxed them, and then, with every mass set to 25 u, melted the middle of the stack at 5000 K, held it at 3200 K for 4.5 ps, cooled it to 1400 K in 9 ps and then to 100 K, and relaxed it. r²SCAN at 500 eV (PAW, Γ point, dipole correction) then relaxed it for up to 12 steps, towards 0.12 eV/Å. Atoms tagged 0 stayed where the potentials put them, and those tagged 2 moved as one body. The undoped stacks' and crystalline oxides' values were calculated beforehand in the DFT code, with the same PAW files. A threshold shift is the vacuum step of a blank, which is the same stack with a layer of HfO₂, less this stack's.", "check_against_measurements": "This method missed its check: for six elements, differences between mean shifts were 0.32 V off, where 0.25 was allowed and predicting no change gives 0.44. That supports a large change's direction, and not its size. The other quantities are unchecked. Measured with Al alone, in other stacks: +40 mV for each 10¹⁴/cm² (Suarez-Segovia et al., IEEE Electron Device Letters), and +0.12 V for 0.56 nm of its oxide (Zheng et al., IEEE Transactions on Electron Devices, 2022). No measured shift was compared for Hg.", "limits": "There is no silicon channel, gate metal or fixed charge, and the layer was put at the interface by hand. The potentials have no explicit long-range electrostatics. PET-MAD's energies favour large dipoles more than r²SCAN's do, so it probably exaggerates differences between layers. The slab's free faces can set its gap. The melt's height is fixed by an assumed volume for each oxide, which the added thickness mostly repeats.", "note": "This is one small glass. Its step scatters from glass to glass by 0.6 to 1.2 V, depending on the layer, so only the mean of many is a prediction. A state's shares are as the DFT code divides it among the atoms, and another division would give other shares.", "zero_of_the_shifts": "The blank only adds HfO₂ to HfO₂, which should shift nothing, yet its vacuum step lies 0.26 ± 0.05 V from that of the stack with no layer, for an unknown cause. So the zero of these shifts is unsure by about that much, and those from the blank were mostly more negative than the measured ones.", "threshold_shift_of_all_cells_V": {"mean": -0.323, "standard_error": 0.075, "cells": 103, "mean_from_the_stack_with_no_layer": -0.052}, "r2SCAN": {"vacuum_step_hafnia_less_silica_eV": -1.655, "slab_gap_eV": 2.629, "highest_filled_state_shares": {"O": 0.93, "Si": 0.01, "Hf": 0.02, "Hg": 0.03, "Al": 0.0}, "lowest_empty_state_shares": {"O": 0.48, "Si": 0.02, "Hf": 0.05, "Hg": 0.45, "Al": 0.0}, "threshold_shift_V": -0.122, "largest_force_left_eV_per_angstrom": 2.704, "dopants": {"Al": {"effective_coordination_number": 4.02, "oxygen_bond_angstrom": 1.773, "share_of_its_oxygens_on_Si": 0.73, "share_of_its_oxygens_on_Hf": 0.4}, "Hg": {"effective_coordination_number": 2.09, "oxygen_bond_angstrom": 2.058, "share_of_its_oxygens_on_Si": 0.67, "share_of_its_oxygens_on_Hf": 0.44}}, "Si_O_Si_bridges": 36, "oxygens_on_one_Si": 25, "O_O_bonds": 0}, "structure_from_the_learned_potentials": {"cell_angstrom": [10.5, 10.5, 29.0], "elements": "O O Si O Si Si Si O O O O Si O O O O O O O Si O Si O Si O Si Si O O Si O Si O O O O O Si O O Si O Si Si O O Si O O O O Si Si O O O Si O Si O O O O O O O O Si O Si Si O O O O O Hf O O Hf Hf Hf O O Hf O O O O O Hf O O Hf Hf Hf Hf O O O O O Hf O Hf O O O Hf O O O O O O O Hf Hf Hf Hf Hf O Hf Hf O O O O O O Hf O O Hf O O O Hf O O Hf O O O O Hg Hg Al O Al O O O O O O Hg Hg O Al O Al", "tags": "101011100100100101101010100100100100001110111010000001001110011101100010112121111111211222211212121111211221211222221111112121111111211112211111111111111111111111", "positions_angstrom": [[3.776, 1.257, 9.9], [4.858, 1.587, 7.564], [4.973, 6.893, 9.469], [4.294, 5.002, 6.642], [0.336, 2.685, 11.301], [3.037, 1.529, 11.323], [4.32, 9.792, 15.871], [9.667, 4.363, 6.047], [8.791, 8.791, 8.19], [3.117, 0.37, 12.453], [9.619, 6.216, 7.71], [8.195, 3.984, 6.667], [4.465, 5.87, 10.604], [8.882, 0.385, 5.095], [7.023, 5.058, 6.311], [10.203, 3.541, 10.11], [2.601, 3.229, 5.831], [3.499, 2.94, 11.923], [7.491, 3.183, 10.655], [2.325, 1.642, 5.932], [4.283, 0.839, 15.487], [7.65, 1.052, 5.941], [3.672, 9.623, 17.394], [9.894, 7.629, 8.446], [6.29, 1.886, 12.999], [5.708, 5.776, 6.899], [1.197, 8.036, 6.171], [8.644, 7.344, 12.355], [0.794, 8.129, 7.768], [0.125, 5.529, 6.616], [5.626, 8.258, 10.009], [8.999, 10.402, 8.196], [2.305, 1.253, 7.535], [5.358, 9.559, 12.643], [0.942, 1.291, 5.189], [7.701, 0.554, 7.493], [5.988, 5.991, 8.487], [3.509, 1.893, 8.441], [10.221, 9.958, 12.231], [7.712, 10.408, 11.761], [3.803, 9.461, 12.941], [0.524, 9.231, 5.318], [7.722, 9.674, 16.038], [6.834, 3.112, 13.864], [0.876, 3.444, 12.71], [8.339, 3.732, 8.264], [0.577, 5.231, 16.006], [3.242, 3.494, 8.451], [4.696, 9.592, 7.007], [5.389, 7.23, 6.237], [7.774, 2.646, 5.888], [4.857, 0.524, 6.306], [4.173, 8.086, 6.915], [8.666, 5.51, 10.417], [3.883, 7.493, 8.409], [3.593, 0.827, 5.322], [8.623, 3.978, 9.852], [3.704, 9.03, 14.583], [9.553, 6.612, 11.239], [1.544, 5.079, 7.276], [6.196, 0.616, 5.408], [9.593, 1.855, 11.941], [5.828, 9.229, 16.456], [10.075, 7.575, 10.031], [0.556, 6.672, 5.55], [9.311, 0.357, 9.732], [2.981, 8.28, 12.245], [10.387, 0.167, 5.675], [2.803, 8.039, 6.054], [2.924, 4.26, 7.046], [9.184, 0.33, 11.365], [10.269, 0.291, 7.286], [6.321, 2.774, 15.421], [8.497, 0.874, 21.031], [5.998, 4.479, 22.081], [2.588, 9.728, 21.277], [1.723, 6.225, 23.058], [4.925, 6.251, 20.64], [1.09, 10.316, 16.679], [1.662, 6.284, 18.979], [7.023, 2.694, 17.331], [0.53, 1.717, 16.531], [3.295, 3.516, 14.751], [8.409, 8.049, 21.097], [9.408, 0.976, 22.836], [5.394, 1.487, 17.952], [7.676, 2.596, 19.405], [5.996, 0.978, 22.088], [8.194, 2.726, 23.182], [3.053, 7.977, 23.019], [6.886, 6.231, 21.463], [7.497, 6.298, 19.475], [1.233, 6.34, 14.995], [1.724, 9.722, 23.061], [3.839, 7.962, 21.14], [6.887, 2.727, 21.463], [1.916, 2.795, 19.196], [8.192, 6.221, 23.178], [9.231, 2.093, 17.297], [1.532, 5.184, 17.302], [9.743, 6.128, 16.318], [10.118, 6.448, 19.232], [9.41, 4.477, 22.823], [2.969, 0.899, 19.344], [4.169, 2.676, 16.246], [3.049, 0.974, 23.009], [10.472, 2.718, 22.119], [0.859, 8.664, 14.255], [6.887, 9.728, 21.466], [8.362, 4.463, 21.095], [2.407, 6.269, 21.179], [8.192, 9.722, 23.189], [10.471, 6.224, 22.122], [10.47, 9.722, 22.131], [5.996, 7.978, 22.09], [0.684, 4.472, 23.896], [3.995, 4.515, 21.164], [3.908, 0.968, 21.157], [5.608, 10.143, 18.307], [8.937, 4.684, 19.142], [1.698, 7.083, 13.121], [5.303, 3.878, 17.419], [9.409, 7.977, 22.831], [8.698, 7.946, 19.016], [3.051, 4.478, 23.008], [7.341, 9.645, 19.425], [6.192, 4.494, 13.317], [2.768, 7.994, 19.373], [2.304, 2.486, 17.195], [4.943, 2.74, 20.654], [0.005, 7.979, 15.995], [4.988, 9.74, 20.332], [0.683, 0.977, 23.905], [9.015, 0.788, 18.974], [10.052, 9.474, 19.055], [7.946, 4.488, 17.451], [0.215, 3.83, 19.324], [1.722, 2.724, 23.056], [0.682, 7.971, 23.903], [7.597, 0.326, 17.286], [1.766, 9.784, 18.489], [2.932, 4.573, 19.385], [0.529, 1.21, 18.801], [2.484, 2.688, 21.194], [8.231, 8.311, 17.018], [6.385, 5.788, 16.425], [5.805, 4.343, 10.933], [10.372, 10.104, 13.954], [3.005, 5.579, 13.09], [10.095, 2.902, 13.933], [7.128, 10.222, 14.645], [1.488, 1.701, 10.812], [1.155, 7.892, 17.586], [0.397, 6.165, 12.0], [8.442, 3.26, 14.011], [0.15, 1.297, 14.52], [7.013, 7.955, 11.37], [4.78, 5.874, 14.388], [9.318, 9.597, 15.36], [6.599, 0.206, 13.064], [0.323, 3.718, 15.415], [2.71, 3.858, 13.153]]}, "structure_after_r2SCAN": {"cell_angstrom": [10.5, 10.5, 29.0], "elements": "O O Si O Si Si Si O O O O Si O O O O O O O Si O Si O Si O Si Si O O Si O Si O O O O O Si O O Si O Si Si O O Si O O O O Si Si O O O Si O Si O O O O O O O O Si O Si Si O O O O O Hf O O Hf Hf Hf O O Hf O O O O O Hf O O Hf Hf Hf Hf O O O O O Hf O Hf O O O Hf O O O O O O O Hf Hf Hf Hf Hf O Hf Hf O O O O O O Hf O O Hf O O O Hf O O Hf O O O O Hg Hg Al O Al O O O O O O Hg Hg O Al O Al", "tags": "101011100100100101101010100100100100001110111010000001001110011101100010112121111111211222211212121111211221211222221111112121111111211112211111111111111111111111", "positions_angstrom": [[3.723, 1.248, 9.903], [4.858, 1.587, 7.564], [4.928, 6.836, 9.469], [4.294, 5.002, 6.642], [0.207, 2.486, 11.282], [2.907, 1.431, 11.289], [3.908, 9.691, 15.777], [9.667, 4.363, 6.047], [8.791, 8.791, 8.19], [2.98, 0.243, 12.373], [9.619, 6.216, 7.71], [8.195, 3.984, 6.667], [4.408, 5.682, 10.512], [8.882, 0.385, 5.095], [7.023, 5.058, 6.311], [10.109, 3.383, 10.123], [2.601, 3.229, 5.831], [3.282, 2.843, 11.939], [7.427, 3.056, 10.61], [2.325, 1.642, 5.932], [3.81, 0.74, 15.473], [7.65, 1.052, 5.941], [3.424, 9.342, 17.334], [9.894, 7.629, 8.446], [6.048, 1.868, 13.012], [5.708, 5.776, 6.899], [1.197, 8.036, 6.171], [8.588, 7.159, 12.386], [0.794, 8.129, 7.768], [0.125, 5.529, 6.616], [5.523, 8.153, 10.156], [8.999, 10.402, 8.196], [2.305, 1.253, 7.535], [5.155, 9.419, 12.754], [0.942, 1.291, 5.189], [7.701, 0.554, 7.493], [5.988, 5.991, 8.487], [3.509, 1.893, 8.441], [9.721, 9.74, 12.292], [7.356, 10.47, 11.575], [3.581, 9.318, 12.879], [0.524, 9.231, 5.318], [7.266, 9.362, 15.944], [6.753, 2.833, 14.055], [0.677, 3.211, 12.724], [8.339, 3.732, 8.264], [0.329, 4.891, 15.89], [3.242, 3.494, 8.451], [4.696, 9.592, 7.007], [5.389, 7.23, 6.237], [7.774, 2.646, 5.888], [4.857, 0.524, 6.306], [4.173, 8.086, 6.915], [8.597, 5.407, 10.405], [3.883, 7.493, 8.409], [3.593, 0.827, 5.322], [8.574, 3.889, 9.84], [3.306, 8.898, 14.504], [9.486, 6.506, 11.207], [1.544, 5.079, 7.276], [6.196, 0.616, 5.408], [9.453, 1.708, 12.0], [5.478, 9.228, 16.207], [10.004, 7.519, 10.044], [0.556, 6.672, 5.55], [9.242, 0.342, 9.754], [2.797, 8.126, 12.151], [10.387, 0.167, 5.675], [2.803, 8.039, 6.054], [2.924, 4.26, 7.046], [8.897, 0.233, 11.341], [10.269, 0.291, 7.286], [6.016, 2.434, 15.477], [8.184, 0.485, 20.971], [5.675, 4.117, 22.024], [2.246, 9.385, 21.195], [1.4, 5.863, 23.001], [4.616, 5.896, 20.596], [0.9, 9.976, 16.676], [1.371, 5.911, 18.929], [7.016, 2.369, 17.227], [0.352, 1.354, 16.478], [3.054, 3.337, 14.736], [8.069, 7.691, 21.01], [9.085, 0.614, 22.779], [5.175, 1.419, 17.814], [7.392, 2.19, 19.317], [5.673, 0.616, 22.032], [7.871, 2.364, 23.126], [2.73, 7.615, 22.963], [6.563, 5.869, 21.406], [7.149, 5.906, 19.404], [1.074, 6.009, 14.911], [1.4, 9.36, 23.005], [3.545, 7.612, 21.103], [6.563, 2.365, 21.407], [1.646, 2.431, 19.176], [7.869, 5.858, 23.122], [9.03, 1.636, 17.247], [1.187, 4.84, 17.246], [9.516, 5.862, 16.128], [9.782, 6.176, 19.103], [9.087, 4.115, 22.766], [2.819, 0.539, 19.241], [3.938, 2.597, 16.278], [2.726, 0.612, 22.952], [10.148, 2.356, 22.063], [0.545, 8.407, 14.182], [6.563, 9.366, 21.41], [8.028, 4.093, 21.035], [2.095, 5.895, 21.117], [7.868, 9.36, 23.132], [10.148, 5.862, 22.066], [10.147, 9.36, 22.074], [5.672, 7.616, 22.033], [0.36, 4.11, 23.839], [3.684, 4.158, 21.12], [3.622, 0.607, 21.134], [5.25, 10.036, 18.229], [8.725, 4.381, 19.132], [1.54, 6.955, 13.095], [5.105, 4.115, 17.123], [9.085, 7.615, 22.775], [8.243, 7.611, 18.949], [2.728, 4.116, 22.951], [6.984, 9.329, 19.356], [6.739, 4.48, 13.83], [2.516, 7.629, 19.34], [2.058, 2.216, 17.18], [4.651, 2.379, 20.588], [-0.089, 7.602, 15.941], [4.689, 9.414, 20.275], [0.36, 0.615, 23.848], [8.763, 0.39, 18.946], [9.658, 9.034, 18.763], [7.908, 4.096, 17.391], [-0.005, 3.55, 19.358], [1.399, 2.361, 22.999], [0.359, 7.609, 23.846], [7.281, -0.035, 17.246], [1.562, 9.406, 18.485], [2.689, 4.198, 19.3], [0.285, 0.804, 18.889], [2.203, 2.314, 21.149], [7.332, 7.756, 16.96], [6.157, 5.89, 16.774], [5.767, 4.186, 10.604], [9.868, 9.73, 14.011], [2.797, 5.375, 13.01], [9.915, 2.448, 13.858], [7.117, 10.1, 14.485], [1.346, 1.503, 10.786], [1.036, 7.522, 17.527], [0.328, 6.001, 11.937], [8.3, 2.62, 14.298], [-0.087, 0.865, 14.527], [6.948, 7.819, 11.449], [4.734, 5.092, 13.395], [8.96, 9.05, 15.534], [6.354, 0.148, 12.99], [0.12, 3.362, 15.329], [2.38, 3.644, 13.174]]}, "run_times": ["melt and quench of 2 cells with the learned potential PET-MAD, 64 runs (162 atoms): 2,296 to 6,358 s each on 4 vCPUs (AMD EPYC, Intel Xeon).", "r²SCAN relaxation, 126 runs (162 atoms): 115 to 1,462 s each on 16 vCPUs (AMD EPYC, Intel Xeon).", "HSE06 single point, 4 runs (162 atoms): 617 to 666 s each on 16 vCPUs (AMD EPYC)."]}